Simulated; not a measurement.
{"formula": "WRuRhIr", "space_group": "Pmmm", "property": "optical response and colour of a metal", "method": {"name": "r²SCAN", "program": "dft", "known_error": "In our tests on 21 metals, its reflectance near 633 nm missed the measured one by 4 percentage points in the median, but by 19 to 28 in copper, TiN and AuAl₂, and in an earlier test by 38 in VN."}, "notes": ["The spectrum is that of independent particles, without local fields or spin–orbit coupling. The free electrons' damping isn't calculated, but taken as 0.1 eV. The transitions between bands are smeared by 0.1 eV, and their lifetimes, which would smooth peaks and dips, are left out.", "A reflectance is a flat surface's at normal incidence, and the colour is that of its mirror reflection in daylight. They and ε are means over polarisations. The film is free-standing and has that mean ε, and the sunlight is AM1.5G. The sphere is far smaller than the wavelength, and a value for a range is a mean over photon energy.", "The lowest plasmon is taken as the first energy at which ε₁ rises through zero with an ε₂ under 2, or under 5 if that zero is sharp."], "structure": {"cell": {"a": 3.806, "b": 3.834, "c": 3.888}, "sites": [["W", "1a", 0, 0, 0], ["Ru", "1f", 0.5, 0.5, 0], ["Rh", "1g", 0, 0.5, 0.5], ["Ir", "1d", 0.5, 0, 0.5]], "relaxed_in": "r²SCAN", "starting_structure": "a calculated one from the Alexandria database"}, "values": {"unscreened_plasma_energy_of_free_electrons_eV": 5.78, "least_unscreened_plasma_energy_over_polarisations_eV": 5.56, "polarisation_of_plasmon_and_onset": "none, as they are those of the mean ε", "lowest_plasmon_eV": null, "interband_onset_eV": null, "reflectance_percent": {"450 nm": 66, "550 nm": 67, "633 nm": 69, "650 nm": 69}, "permittivity_at_633_nm": {"ε1": -4.1, "ε2": 54}, "interband_ε2": {"0.5 eV": 36, "0.75 eV": 48, "1 eV": 50, "1.25 eV": 64, "1.5 eV": 57, "2 eV": 51, "3 eV": 33, "5 eV": 11}, "plasmonic_quality_−ε1/ε2_at_633_nm": 0.08, "colour_CIELAB": {"L*": 86, "a*": 1, "b*": 1, "C*": 1}, "sunlight_absorbed_by_an_opaque_piece_percent": 32, "daylight_through_a_10_nm_film_percent": 8, "width_of_hyperbolic_range_eV": 0.0, "absorption_of_a_small_sphere_in_water_um2_per_um3": {"400 to 700 nm": 6.5, "700 to 1350 nm": 2.2}, "mean_interband_ε2_from_800_to_2500_nm": 53}, "ground_state": {"method": "r²SCAN", "program": "dft", "energy_above_hull_meV_per_atom": 57, "magnetic_order": "none"}, "notes_on_the_results": {"notes": ["The free electrons' plasma energy is 5.78 eV (5.6 along a, 5.6 along b and 6.1 along c). The mean ε₁ first rises through zero at 0.69 eV, but with an ε₂ of 57 that is too damped to count as a plasmon. The mean ε has no plasmon up to 24 eV.", "Up to 8 eV, the mean ε₂ of the transitions between bands has a local peak of 65 at 1.3 eV. It is already over 1 at 0.3 eV, the lowest energy that is looked at, so no onset is given.", "At 633 nm, by axis, ε is −9.4 + 56i along a, −6.2 + 54i along b and 3.2 + 52i along c. Depending on the polarisation, it reflects 71% along a, 70% along b and 67% along c, a contrast of 4 points.", "The absorption of a small sphere of it in water has no strong, clear peak between 0.5 and 5 eV, but rises to 28 μm² per μm³ by 5 eV. The sphere's plasmon needs ε₁ near −3.5 and a small ε₂.", "From 0.61 eV to 1.05 eV, ε₁ is negative for one polarisation and positive for another, and that is the widest of several such stretches. But to count as hyperbolic it has to be larger in size than ε₂ in both, and no such range is 0.05 eV wide. Within that stretch it comes nearest at 0.69 eV, where ε is 14 + 53i along a, 3.5 + 48i along b and −18 + 70i along c."]}, "run_times": {"this_property": ["r²SCAN single point with independent-particle optics (4 atoms, 1,024 k-points, 73 bands, k·p interpolation between the k-points): 99 s on 4 vCPUs (Intel Xeon)."]}}